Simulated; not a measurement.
{"material": "amorphous SiO₂/largely crystalline HfO₂ with an oxide layer of Li, at 3.6×10¹⁴ cations/cm²", "family": "thinner and thicker dipole layers between amorphous silica and largely crystalline hafnia", "design": {"dopant": "Li", "codopant": null, "share": 50, "cations": 4}, "added_cations_1e14_per_cm2": {"Li": 3.63}, "method": "Learned potentials made this structure. NEP89 quenched the two films, and PET-MAD relaxed them, and then, with every mass set to 25 u, melted the middle of the stack at 5000 K, held it at 3200 K for 4.5 ps, cooled it to 1400 K in 9 ps and then to 100 K, and relaxed it. r²SCAN at 500 eV (PAW, Γ point, dipole correction) then relaxed it for up to 12 steps, towards 0.12 eV/Å. Atoms tagged 0 stayed where the potentials put them, and those tagged 2 moved as one body. The undoped stacks' and crystalline oxides' values were calculated beforehand in the DFT code, with the same PAW files. A threshold shift is the vacuum step of a blank, which is the same stack with a layer of HfO₂, less this stack's. The blank's layer has as many cations as this one. What HSE06 adds to the blank is taken from a blank with eight. No cell was tested for whether bonds still join the silica to the hafnia.", "check_against_measurements": "At this dose the method failed its check. With La, Al and Y, mean shifts from the blank were 0.165 V off, where predicting no shift gives 0.166, though the three came out in the measured order. From the stack with no layer, which wasn't the check's zero, they were 0.05 V off. The measured values were interpolated or scaled from other doses, and the other elements and quantities are unchecked at this one. No measured shift was compared for Li.", "limits": "There is no silicon channel, gate metal or fixed charge, and the layer was put at the interface by hand. The potentials have no explicit long-range electrostatics. PET-MAD's energies favour large dipoles more than r²SCAN's do, so it probably exaggerates differences between layers. The slab's free faces can set its gap. The melt's height is fixed by an assumed volume for each oxide, which the added thickness mostly repeats.", "note": "This is one small glass. Its step scatters from glass to glass by 0.6 to 1.2 V, depending on the layer, so only the mean of many is a prediction. A state's shares are as the DFT code divides it among the atoms, and another division would give other shares.", "zero_of_the_shifts": "The blank only adds HfO₂ to HfO₂, which should shift nothing, yet its vacuum step lies 0.21 ± 0.05 V from that of the stack with no layer, for an unknown cause. So the zero of these shifts is unsure by about that much, and those from the blank were mostly more negative than the measured ones.", "threshold_shift_of_all_cells_V": {"mean": -0.721, "standard_error": 0.085, "cells": 127, "mean_from_the_stack_with_no_layer": -0.509}, "r2SCAN": {"vacuum_step_hafnia_less_silica_eV": -0.488, "slab_gap_eV": 4.41, "highest_filled_state_shares": {"Si": 0.05, "O": 0.94, "Hf": 0.0, "Li": 0.02}, "lowest_empty_state_shares": {"Si": 0.01, "O": 0.43, "Hf": 0.55, "Li": 0.01}, "threshold_shift_V": -0.956, "largest_force_left_eV_per_angstrom": 0.118, "dopants": {"Li": {"effective_coordination_number": 3.19, "oxygen_bond_angstrom": 2.014, "share_of_its_oxygens_on_Si": 0.53, "share_of_its_oxygens_on_Hf": 0.67}}, "Si_O_Si_bridges": 46, "oxygens_on_one_Si": 4, "O_O_bonds": 0}, "structure_from_the_learned_potentials": {"cell_angstrom": [10.5, 10.5, 27.0], "elements": "Si O O O O O O Si O Si O O Si O Si Si O O O O O O O Si O Si Si Si O Si O O Si O Si O O O Si Si O O O O O O Si Si O O O O O O Si Si O O O O O Si Si O O O O Si O Si O Si Hf O O Hf O O Hf Hf Hf O O Hf O O Hf O O O O O O Hf Hf O O Hf O O O O O O O O Hf O O Hf O O Hf Hf O O Hf O O O O O O Hf O Hf O O O Hf O O O Hf Hf Hf Hf O O O O O Hf Hf Li Li O Li Li O", "tags": "111010101010111010011001010101100011111010010110000111001101001101000001211112221112221121212212111211121112221221221211222121111212212121212222111111", "positions_angstrom": [[7.45, 4.192, 12.116], [3.025, 8.709, 11.856], [9.724, 9.301, 15.898], [4.388, 4.452, 6.178], [1.624, 6.683, 11.06], [7.135, 4.186, 6.111], [2.172, 1.926, 12.358], [8.097, 5.47, 6.486], [7.304, 2.548, 12.189], [2.338, 1.19, 5.922], [6.279, 1.419, 9.958], [5.652, 2.505, 7.555], [5.761, 7.531, 9.686], [7.116, 6.692, 9.861], [9.684, 5.884, 13.193], [0.326, 8.301, 8.547], [8.133, 8.846, 11.896], [5.387, 7.601, 8.156], [7.51, 8.94, 7.089], [6.292, 0.157, 12.338], [3.404, 6.315, 12.89], [2.685, 3.723, 7.89], [7.8, 0.941, 7.68], [2.263, 2.714, 10.951], [9.202, 10.196, 5.534], [6.132, 1.626, 11.593], [0.176, 9.542, 5.865], [2.05, 5.593, 12.172], [9.549, 5.746, 5.785], [3.527, 2.061, 13.335], [9.428, 6.589, 11.738], [5.148, 8.707, 5.894], [6.307, 1.23, 8.327], [0.181, 9.492, 7.479], [1.668, 8.306, 11.052], [6.206, 5.007, 12.595], [9.577, 8.213, 9.614], [4.549, 6.942, 10.588], [7.362, 5.21, 9.234], [5.132, 10.328, 6.15], [9.386, 7.038, 14.306], [1.743, 5.409, 5.95], [5.978, 4.854, 8.392], [2.468, 4.266, 11.394], [0.517, 6.892, 7.757], [3.374, 2.133, 9.848], [4.158, 7.52, 12.042], [0.481, 6.482, 6.183], [0.49, 7.967, 5.397], [2.345, 2.781, 5.465], [3.814, 0.568, 5.605], [6.075, 9.011, 10.279], [1.606, 8.715, 9.493], [0.799, 5.4, 13.207], [2.765, 4.144, 6.32], [6.256, 7.944, 6.825], [7.803, 4.321, 10.486], [5.476, 8.258, 12.722], [8.501, 5.274, 8.062], [4.723, 2.146, 12.205], [6.557, 0.323, 5.487], [7.849, 10.387, 6.418], [6.559, 9.173, 11.805], [0.312, 8.817, 11.839], [1.267, 0.123, 5.293], [1.082, 2.58, 9.788], [5.297, 0.058, 7.776], [2.272, 2.344, 8.635], [1.971, 1.234, 7.506], [5.749, 4.013, 7.001], [7.004, 6.656, 6.206], [9.419, 8.11, 11.234], [10.071, 2.136, 21.272], [4.716, 0.323, 17.768], [4.579, 5.707, 15.882], [0.619, 5.483, 17.476], [9.948, 0.361, 17.88], [3.673, 3.885, 21.699], [2.231, 7.384, 20.177], [4.822, 5.633, 21.265], [3.334, 3.892, 16.259], [4.43, 2.127, 16.168], [4.714, 7.384, 17.832], [10.069, 5.635, 21.281], [6.071, 5.634, 19.68], [6.113, 0.383, 21.646], [0.614, 2.108, 17.57], [1.988, 3.867, 17.975], [8.922, 7.386, 21.707], [4.437, 9.094, 15.898], [8.925, 0.392, 21.707], [1.97, 0.338, 17.924], [8.922, 3.884, 21.702], [4.82, 9.131, 21.271], [0.613, 9.107, 17.512], [0.821, 9.129, 19.695], [8.79, 4.524, 13.098], [8.549, 3.793, 16.458], [9.989, 7.262, 17.422], [0.864, 3.887, 21.645], [7.48, 5.626, 16.105], [3.457, 3.488, 14.144], [9.896, 3.788, 17.986], [3.349, 9.132, 19.883], [7.25, 7.44, 17.951], [7.225, 9.194, 15.992], [3.275, 7.358, 16.429], [8.6, 2.136, 19.883], [0.865, 0.385, 21.645], [7.486, 7.386, 20.174], [10.115, 4.866, 15.779], [3.673, 7.383, 21.698], [10.072, 9.135, 21.282], [5.93, 5.657, 17.507], [8.599, 9.138, 19.896], [3.345, 5.634, 19.882], [8.513, 0.418, 16.473], [0.828, 2.134, 19.69], [1.907, 2.206, 16.015], [7.23, 0.353, 18.047], [0.819, 5.638, 19.694], [3.352, 2.132, 19.889], [6.114, 3.89, 21.646], [5.827, 2.148, 17.598], [3.674, 0.382, 21.702], [5.842, 9.122, 17.54], [9.72, 2.077, 15.97], [3.603, 0.678, 14.185], [2.095, 5.666, 16.078], [7.487, 0.386, 20.179], [1.979, 7.417, 18.026], [8.598, 5.637, 19.892], [6.113, 7.38, 21.641], [8.463, 7.492, 16.132], [7.484, 3.887, 20.174], [3.284, 0.425, 16.256], [4.82, 2.134, 21.278], [7.236, 2.107, 16.124], [6.074, 2.14, 19.695], [7.213, 3.896, 18.041], [0.863, 7.386, 21.655], [6.074, 9.13, 19.688], [2.235, 3.883, 20.173], [2.236, 0.382, 20.174], [4.794, 4.946, 13.704], [0.585, 3.511, 14.726], [1.898, 8.987, 15.93], [0.304, 8.644, 14.491], [4.948, 9.802, 14.091], [4.742, 3.97, 17.759]]}, "structure_after_r2SCAN": {"cell_angstrom": [10.5, 10.5, 27.0], "elements": "Si O O O O O O Si O Si O O Si O Si Si O O O O O O O Si O Si Si Si O Si O O Si O Si O O O Si Si O O O O O O Si Si O O O O O O Si Si O O O O O Si Si O O O O Si O Si O Si Hf O O Hf O O Hf Hf Hf O O Hf O O Hf O O O O O O Hf Hf O O Hf O O O O O O O O Hf O O Hf O O Hf Hf O O Hf O O O O O O Hf O Hf O O O Hf O O O Hf Hf Hf Hf O O O O O Hf Hf Li Li O Li Li O", "tags": "111010101010111010011001010101100011111010010110000111001101001101000001211112221112221121212212111211121112221221221211222121111212212121212222111111", "positions_angstrom": [[7.547, 4.031, 12.024], [3.118, 8.595, 11.802], [9.91, 8.947, 15.611], [4.388, 4.452, 6.178], [1.825, 6.532, 10.93], [7.135, 4.186, 6.111], [2.238, 1.772, 12.283], [8.097, 5.47, 6.486], [7.379, 2.402, 12.162], [2.338, 1.19, 5.922], [6.364, 1.325, 9.936], [5.652, 2.505, 7.555], [5.827, 7.466, 9.666], [7.168, 6.612, 9.867], [9.871, 5.596, 12.98], [0.326, 8.301, 8.547], [8.24, 8.595, 11.932], [5.387, 7.601, 8.156], [7.51, 8.94, 7.089], [6.501, 0.007, 12.319], [3.515, 6.212, 12.86], [2.685, 3.723, 7.89], [7.8, 0.941, 7.68], [2.393, 2.612, 10.92], [9.202, 10.196, 5.534], [6.248, 1.453, 11.559], [0.176, 9.542, 5.865], [2.251, 5.44, 12.045], [9.549, 5.746, 5.785], [3.638, 1.789, 13.206], [9.566, 6.333, 11.533], [5.148, 8.707, 5.894], [6.307, 1.23, 8.327], [0.181, 9.492, 7.479], [1.774, 8.153, 11.001], [6.356, 4.902, 12.521], [9.591, 8.2, 9.611], [4.632, 6.85, 10.556], [7.377, 5.139, 9.225], [5.132, 10.328, 6.15], [9.608, 6.754, 14.07], [1.743, 5.409, 5.95], [5.978, 4.854, 8.392], [2.793, 4.132, 11.315], [0.517, 6.892, 7.757], [3.42, 2.012, 9.759], [4.253, 7.42, 12.011], [0.481, 6.482, 6.183], [0.49, 7.967, 5.397], [2.345, 2.781, 5.465], [3.814, 0.568, 5.605], [6.194, 8.928, 10.267], [1.631, 8.662, 9.478], [0.965, 5.13, 12.969], [2.765, 4.144, 6.32], [6.256, 7.944, 6.825], [7.826, 4.146, 10.384], [5.587, 8.122, 12.679], [8.501, 5.274, 8.062], [4.794, 1.901, 12.053], [6.557, 0.323, 5.487], [7.849, 10.387, 6.418], [6.699, 9.012, 11.789], [0.416, 8.553, 11.851], [1.267, 0.123, 5.293], [1.144, 2.599, 9.823], [5.297, 0.058, 7.776], [2.272, 2.344, 8.635], [1.971, 1.234, 7.506], [5.749, 4.013, 7.001], [7.004, 6.656, 6.206], [9.512, 7.9, 11.209], [10.28, 1.76, 20.949], [4.912, -0.035, 17.498], [4.793, 5.342, 15.595], [0.806, 5.116, 17.155], [10.132, 0.006, 17.567], [3.882, 3.509, 21.376], [2.439, 7.008, 19.854], [5.03, 5.257, 20.942], [3.529, 3.548, 16.038], [4.62, 1.769, 15.906], [4.919, 7.021, 17.515], [10.278, 5.259, 20.958], [6.28, 5.258, 19.357], [6.322, 0.007, 21.324], [0.788, 1.741, 17.268], [2.173, 3.492, 17.677], [9.13, 7.01, 21.385], [4.62, 8.765, 15.623], [9.133, 0.016, 21.384], [2.153, -0.037, 17.628], [9.131, 3.508, 21.38], [5.029, 8.755, 20.948], [0.804, 8.736, 17.204], [1.029, 8.753, 19.373], [8.949, 4.268, 12.904], [8.749, 3.434, 16.114], [10.188, 6.891, 17.114], [1.073, 3.511, 21.322], [7.698, 5.278, 15.797], [3.637, 3.223, 13.971], [10.082, 3.425, 17.66], [3.557, 8.756, 19.56], [7.453, 7.089, 17.637], [7.397, 8.847, 15.662], [3.47, 7.003, 16.128], [8.809, 1.76, 19.56], [1.073, 0.009, 21.322], [7.695, 7.01, 19.851], [10.343, 4.474, 15.445], [3.882, 7.007, 21.375], [10.28, 8.759, 20.96], [6.146, 5.297, 17.197], [8.808, 8.762, 19.573], [3.554, 5.258, 19.559], [8.712, 0.064, 16.148], [1.036, 1.758, 19.367], [2.095, 1.833, 15.728], [7.432, -0.01, 17.719], [1.028, 5.262, 19.371], [3.56, 1.756, 19.566], [6.323, 3.514, 21.323], [6.047, 1.787, 17.288], [3.882, 0.006, 21.379], [6.033, 8.77, 17.235], [9.927, 1.712, 15.635], [3.749, 0.363, 13.948], [2.304, 5.31, 15.8], [7.696, 0.01, 19.856], [2.182, 7.068, 17.711], [8.807, 5.261, 19.57], [6.322, 7.004, 21.318], [8.646, 7.163, 15.854], [7.693, 3.511, 19.851], [3.467, 0.069, 16.016], [5.028, 1.758, 20.955], [7.432, 1.745, 15.79], [6.282, 1.764, 19.372], [7.427, 3.523, 17.708], [1.072, 7.01, 21.332], [6.283, 8.754, 19.366], [2.444, 3.507, 19.85], [2.445, 0.006, 19.852], [4.965, 4.753, 13.648], [0.762, 2.968, 14.481], [2.076, 8.617, 15.616], [0.518, 8.355, 14.207], [5.187, 9.599, 13.974], [4.961, 3.616, 17.487]]}, "run_times": ["melt and quench of 2 cells with the learned potential PET-MAD, 64 runs (150 atoms): 2,123 to 4,184 s each on 4 vCPUs (AMD EPYC, Intel Xeon).", "r²SCAN relaxation, 127 runs (150 atoms): 63 to 584 s each on 16 vCPUs (AMD EPYC, Intel Xeon).", "HSE06 single point, 4 runs (150 atoms): 293 to 664 s each on 16 vCPUs (AMD EPYC)."]}